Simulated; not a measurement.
{"formula": "Rb2NiCrS4", "space_group": "Fddd", "property": "band gap", "method": {"name": "HSE06, without phonons or spin–orbit coupling", "program": "dft", "known_error": "In our tests on 44 magnetic insulators of 3d metals, HSE06 missed the measured gap, mostly an edge of absorption, by 0.7 eV on average, and was usually too wide."}, "notes": ["The least direct gap is taken within one spin.", "HSE06 can open a false gap in a magnetic chalcogenide, pnictide or intermetallic compound of V, Cr, Fe, Co or Ni that is really a metal, or make a real gap far too wide: in one of our tests three times the measured one.", "Coordinates of k are in the reciprocal axes of the conventional cell.", "The remaining notes are on the crystal's structure and ground state.", "r²SCAN's large moments can open a gap in a chalcogenide or pnictide of Fe, Co or Ni that is really a metal, as FeSe is, though a real gap may also be over twice as wide.", "r²SCAN+rVV10 can choose the wrong magnetic order, or give one to a crystal that really has none."], "caution": "Some of these results are doubtful; see the notes after them.", "values": {"band_gap_eV": 1.01, "gap_type": "indirect", "valence_top_at": "zone-boundary point k = (0.5, 0.5, 0.5)", "conduction_bottom_at": "Γ", "least_direct_gap_eV": 1.21, "least_direct_gap_at": "zone-boundary point k = (0, 1, 1)", "sizes_of_the_largest_moments_within_atomic_spheres_μB": {"Cr": 1.49, "Ni": 1.16}}, "structure": {"origin_choice": 2, "cell": {"a": 5.204, "b": 13.189, "c": 22.991}, "sites": [["Rb", "16g", 0.125, 0.125, 0.4466], ["Ni", "8a", 0.125, 0.125, 0.125], ["Cr", "8b", 0.125, 0.125, 0.625], ["S", "32h", 0.1137, 0.2822, 0.9279]], "relaxed_in": "r²SCAN+rVV10", "starting_structure": "a calculated one from the Alexandria database"}, "ground_state": {"method": "r²SCAN+rVV10", "program": "dft", "energy_above_hull_meV_per_atom": 52, "band_gap_eV": 0.17, "magnetic_order": "ferrimagnetic"}, "notes_on_the_results": {"notes": ["Both edges belong to the spin of the negative moments.", "HSE06's state is the lower of two that were found with the d or f orbitals filled differently, by 37 meV per atom.", "The moments change markedly in HSE06: one on Cr is 1.49 μB, against 0.38 μB in r²SCAN+rVV10."]}, "run_times": {"this_property": ["HSE06 single point with band energies, 3 runs (16 atoms, 24 k-points, spin-polarised): from 93 s (bands at 7 k-points) to 1.8 min (bands at 4 k-points) on 16 vCPUs (Intel Xeon), summing to 5.0 min.", "PBEsol+U single point, 7 runs (16 atoms, 12 k-points, spin-polarised): 30 to 85 s each on 4 vCPUs (Intel Xeon), summing to 7.5 min.", "PBEsol+U search for the lowest filling of the orbitals (16 atoms, 12 k-points, spin-polarised, light settings): 6.2 min on 4 vCPUs (Intel Xeon).", "PBEsol+U single point (16 atoms, 12 k-points, spin-polarised): 22 s on 4 vCPUs (Intel Xeon).", "Together these used 2.3 vCPU-hours."]}}